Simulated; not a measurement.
{"series": "Ions by the loss of OH from HfFₙ(OH), in the gas", "what_changes": "the number of F ligands, n", "about": "These values are gathered from the members' own records, and the series may have further members that aren't given here. A pair of members is compared in the methods that have both. The methods disagree on it if two put it in opposite orders, each by more than any stated margin, and it's otherwise too close to tell if one is within that margin. Signs are counted likewise. A percentage is null where the mean size is within the margin. Agreement between methods doesn't show that they're right.", "quantities": [{"quantity": "the threshold at 0 K of dissociative attachment, with the electron on what is lost, in eV", "methods_and_checks": ["A threshold is the least energy that an electron has to bring for the parts at rest, with no barrier or resonance calculated, and a negative one means that the step gives out energy. Single points in PySCF, in a triple-zeta basis with diffuse functions (quadruple zeta for CCSD(T)), on ωB97X-D3(BJ) structures, with a shared spin–orbit shift and, unless the value is vertical, zero-point energy. A member may never have been made. Each ion has the lowest form that any start reached. Other isomers weren't searched for, and may lie lower. Thresholds of attachment aren't checked against measurements."], "members": [{"member": "e⁻ + Hf(OH) → Hf + OH⁻", "note": "One determinant may give only part of the spin–orbit lowering of the free Hf, so thresholds that produce it may be too high.", "ωB97M-V": 3.93, "PBE0-D3(BJ)": 3.98, "r²SCAN-D4": 4.01, "B2GP-PLYP-D3(BJ)": 3.94, "CCSD(T)": 3.96}, {"member": "e⁻ + HfF2(OH) → HfF2 + OH⁻", "ωB97M-V": 3.72, "PBE0-D3(BJ)": 4.02, "r²SCAN-D4": 4.09, "B2GP-PLYP-D3(BJ)": 3.83, "CCSD(T)": 3.63}, {"member": "e⁻ + HfF3(OH) → HfF3 + OH⁻", "ωB97M-V": 4.1, "PBE0-D3(BJ)": 4.04, "r²SCAN-D4": 4.04, "B2GP-PLYP-D3(BJ)": 4.06, "CCSD(T)": 4.04}], "agreement": {"margin": 0.05, "all methods": {"on_each_member's_sign": {"agree": 3, "disagree": 0}, "on_each_pair's_order": {"agree": 0, "disagree": 1, "too_close_to_tell": 2}}, "PBE0-D3(BJ) against ωB97M-V": {"on_each_member's_sign": {"agree": 3, "disagree": 0}, "on_each_pair's_order": {"agree": 1, "disagree": 0, "too_close_to_tell": 2}, "mean_difference": 0.0967, "mean_absolute_difference_as_percent_of_the_mean_size": 3.5, "mean_absolute_difference_in_changes_between_members_as_percent_of_their_mean_size": 94.7}, "r²SCAN-D4 against ωB97M-V": {"on_each_member's_sign": {"agree": 3, "disagree": 0}, "on_each_pair's_order": {"agree": 0, "disagree": 1, "too_close_to_tell": 2}, "mean_difference": 0.13, "mean_absolute_difference_as_percent_of_the_mean_size": 4.3, "mean_absolute_difference_in_changes_between_members_as_percent_of_their_mean_size": 113.2}, "B2GP-PLYP-D3(BJ) against ωB97M-V": {"on_each_member's_sign": {"agree": 3, "disagree": 0}, "on_each_pair's_order": {"agree": 3, "disagree": 0}, "mean_difference": 0.0267, "mean_absolute_difference_as_percent_of_the_mean_size": 1.4, "mean_absolute_difference_in_changes_between_members_as_percent_of_their_mean_size": 39.5}, "CCSD(T) against ωB97M-V": {"on_each_member's_sign": {"agree": 3, "disagree": 0}, "on_each_pair's_order": {"agree": 3, "disagree": 0}, "mean_difference": -0.04, "mean_absolute_difference_as_percent_of_the_mean_size": 1.5, "mean_absolute_difference_in_changes_between_members_as_percent_of_their_mean_size": 31.6}}}, {"quantity": "the threshold at 0 K of dissociative ionisation, in eV", "methods_and_checks": ["A threshold is the least energy that an electron has to bring for the parts at rest, with no barrier or resonance calculated, and a negative one means that the step gives out energy. Single points in PySCF, in a triple-zeta basis with diffuse functions (quadruple zeta for CCSD(T)), on ωB97X-D3(BJ) structures, with a shared spin–orbit shift and, unless the value is vertical, zero-point energy. A member may never have been made. Each ion has the lowest form that any start reached. Other isomers weren't searched for, and may lie lower. The check that follows covers only the members that are marked as within it. On 16 measured thresholds of dissociative ionisation (of halomethanes, three hydrides and three carbonyls), ωB97M-V is off by a mean of 0.25 eV (2.1%), which passes the limit of 3% that was set beforehand, as do its trends."], "members": [{"member": "e⁻ + Hf(OH) → Hf⁺ + OH + 2 e⁻", "note": "In ωB97M-V, Hf⁺ is a mixture of spins (⟨S²⟩ is 0.91, against 0.75 for a pure doublet), and no energy is corrected for that. One determinant may give only part of the spin–orbit lowering of the free Hf⁺, so thresholds that produce it may be too high.", "ωB97M-V": 12.1, "PBE0-D3(BJ)": 12.13, "r²SCAN-D4": 12.17, "B2GP-PLYP-D3(BJ)": 12.17, "CCSD(T)": 12.17}, {"member": "e⁻ + HfF2(OH) → HfF2⁺ + OH + 2 e⁻", "ωB97M-V": 13.21, "PBE0-D3(BJ)": 13.12, "r²SCAN-D4": 13.19, "B2GP-PLYP-D3(BJ)": 13.25, "CCSD(T)": 13.27}, {"member": "e⁻ + HfF3(OH) → HfF3⁺ + OH + 2 e⁻", "ωB97M-V": 13.8, "PBE0-D3(BJ)": 13.67, "r²SCAN-D4": 13.7, "B2GP-PLYP-D3(BJ)": 13.85, "CCSD(T)": 13.85}], "agreement": {"margin": 0.05, "all methods": {"on_each_member's_sign": {"agree": 3, "disagree": 0}, "on_each_pair's_order": {"agree": 3, "disagree": 0}}, "PBE0-D3(BJ) against ωB97M-V": {"on_each_member's_sign": {"agree": 3, "disagree": 0}, "on_each_pair's_order": {"agree": 3, "disagree": 0}, "mean_difference": -0.0633, "mean_absolute_difference_as_percent_of_the_mean_size": 0.6, "mean_absolute_difference_in_changes_between_members_as_percent_of_their_mean_size": 9.4}, "r²SCAN-D4 against ωB97M-V": {"on_each_member's_sign": {"agree": 3, "disagree": 0}, "on_each_pair's_order": {"agree": 3, "disagree": 0}, "mean_difference": -0.0167, "mean_absolute_difference_as_percent_of_the_mean_size": 0.5, "mean_absolute_difference_in_changes_between_members_as_percent_of_their_mean_size": 10.0}, "B2GP-PLYP-D3(BJ) against ωB97M-V": {"on_each_member's_sign": {"agree": 3, "disagree": 0}, "on_each_pair's_order": {"agree": 3, "disagree": 0}, "mean_difference": 0.0533, "mean_absolute_difference_as_percent_of_the_mean_size": 0.4, "mean_absolute_difference_in_changes_between_members_as_percent_of_their_mean_size": 1.8}, "CCSD(T) against ωB97M-V": {"on_each_member's_sign": {"agree": 3, "disagree": 0}, "on_each_pair's_order": {"agree": 3, "disagree": 0}, "mean_difference": 0.06, "mean_absolute_difference_as_percent_of_the_mean_size": 0.5, "mean_absolute_difference_in_changes_between_members_as_percent_of_their_mean_size": 1.2}}}, {"quantity": "the threshold at 0 K of dissociative attachment, with the electron on what remains, in eV", "methods_and_checks": ["A threshold is the least energy that an electron has to bring for the parts at rest, with no barrier or resonance calculated, and a negative one means that the step gives out energy. Single points in PySCF, in a triple-zeta basis with diffuse functions (quadruple zeta for CCSD(T)), on ωB97X-D3(BJ) structures, with a shared spin–orbit shift and, unless the value is vertical, zero-point energy. A member may never have been made. Each ion has the lowest form that any start reached. Other isomers weren't searched for, and may lie lower. Thresholds of attachment aren't checked against measurements."], "members": [{"member": "e⁻ + HfF2(OH) → HfF2⁻ + OH", "ωB97M-V": 4.63, "PBE0-D3(BJ)": 4.68, "r²SCAN-D4": 4.85, "B2GP-PLYP-D3(BJ)": 4.74, "CCSD(T)": 4.64}, {"member": "e⁻ + HfF3(OH) → HfF3⁻ + OH", "ωB97M-V": 4.56, "PBE0-D3(BJ)": 4.49, "r²SCAN-D4": 4.64, "B2GP-PLYP-D3(BJ)": 4.57, "CCSD(T)": 4.49}], "agreement": {"margin": 0.05, "all methods": {"on_each_member's_sign": {"agree": 2, "disagree": 0}, "on_each_pair's_order": {"agree": 1, "disagree": 0}}, "PBE0-D3(BJ) against ωB97M-V": {"on_each_member's_sign": {"agree": 2, "disagree": 0}, "on_each_pair's_order": {"agree": 1, "disagree": 0}, "mean_difference": -0.01, "mean_absolute_difference_as_percent_of_the_mean_size": 1.3, "mean_absolute_difference_in_changes_between_members_as_percent_of_their_mean_size": 171.4}, "r²SCAN-D4 against ωB97M-V": {"on_each_member's_sign": {"agree": 2, "disagree": 0}, "on_each_pair's_order": {"agree": 1, "disagree": 0}, "mean_difference": 0.15, "mean_absolute_difference_as_percent_of_the_mean_size": 3.3, "mean_absolute_difference_in_changes_between_members_as_percent_of_their_mean_size": 200.0}, "B2GP-PLYP-D3(BJ) against ωB97M-V": {"on_each_member's_sign": {"agree": 2, "disagree": 0}, "on_each_pair's_order": {"agree": 1, "disagree": 0}, "mean_difference": 0.06, "mean_absolute_difference_as_percent_of_the_mean_size": 1.3, "mean_absolute_difference_in_changes_between_members_as_percent_of_their_mean_size": 142.9}, "CCSD(T) against ωB97M-V": {"on_each_member's_sign": {"agree": 2, "disagree": 0}, "on_each_pair's_order": {"agree": 1, "disagree": 0}, "mean_difference": -0.03, "mean_absolute_difference_as_percent_of_the_mean_size": 0.9, "mean_absolute_difference_in_changes_between_members_as_percent_of_their_mean_size": 114.3}}}]}